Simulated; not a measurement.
{"formula": "PdSnS4", "space_group": "P2/m", "property": "relaxed structure and formation energy", "method": {"name": "r²SCAN+rVV10", "program": "dft", "known_error": "On layered crystals in our tests, it missed measured formation enthalpies by 0.08 eV per atom and volumes by 1.9% on average. Its competing phases and elements may have used any of our builds. Put on one zero, their energies agreed within 0.13 meV per atom in nine of ten, but about one magnetic run in fifty ended in another state."}, "notes": ["A learned potential took the relaxation's first steps, and DFT finished it. No distortion of lower symmetry was looked for, except any that an order of spins or orbitals brings, so the crystal may be unstable against one.", "The values with spin–orbit coupling rest on a further run, with no atom moved. All the others leave it out.", "The hull is built from a list of measured and predicted phases of these elements, in the same method. Most of those were relaxed by a learned potential and then loosely by DFT, which in a few left the potential's cell as it was.", "In our tests the cohesive energies of 22 transition metals missed by 0.4 eV per atom on average, and a compound carries its elements' errors in proportion.", "A label such as S1 counts that element's sites, in the structure's order.", "The formation energy is relative to fcc Pd (ferromagnetic in r²SCAN+rVV10, unlike the real metal; the moments lower that metal by about 10 meV per Pd atom), grey Sn and orthorhombic S₈.", "Our list of phases has no other structure of this formula, so none was compared."], "caution": "Some of these results are doubtful; see the notes after them.", "structure": {"cell": {"a": 6.178, "b": 3.593, "c": 6.079, "beta": 108.07}, "sites": [["Pd", "1a", 0, 0, 0], ["Sn", "1e", 0.5, 0.5, 0], ["S", "2m", 0.2414, 0, 0.7563], ["S", "2n", 0.2165, 0.5, 0.2279]], "relaxed_in": "r²SCAN+rVV10", "before_relaxation": {"source": "a calculated one from the Alexandria database", "space_group": "P2/m", "cell": {"a": 6.255, "b": 3.63, "c": 6.716, "beta": 106.57}, "sites": [["Pd", "1a", 0, 0, 0], ["Sn", "1e", 0.5, 0.5, 0], ["S", "2m", 0.2464, 0, 0.7796], ["S", "2n", 0.2089, 0.5, 0.204]]}}, "values": {"formation_energy_eV_per_atom": -0.378, "energy_above_hull_meV_per_atom": 54, "cohesive_energy_eV_per_atom": 3.75, "band_gap_eV": 0.49, "gap_is_direct": false, "least_direct_gap_eV": 0.87, "density_g_per_cm3": 4.57, "volume_Å3_per_atom": 21.38, "magnetic_order": "none", "formation_energy_with_spin_orbit_eV_per_atom": -0.376, "band_gap_with_spin_orbit_eV": 0.5, "least_direct_gap_with_spin_orbit_eV": 0.87, "dimensions_of_bonding": 2, "is_polar": false, "nearest_neighbours_Å": {"Pd–S": 2.41, "Sn–S": 2.55}, "neighbours": {"Pd": "6 S at 2.41 Å [PdS₆ octahedron, angles 83 to 97°]", "Sn": "6 S at 2.55 Å [SnS₆ octahedron, angles 84 to 96°]", "S1": "1 Pd at 2.41 Å and 2 Sn at 2.55 Å", "S2": "2 Pd at 2.41 Å and 1 Sn at 2.55 Å"}, "shortest_distances_of_other_pairs_Å": {"Pd–Sn": 3.57, "Pd–Pd": 3.59, "Sn–Sn": 3.59}, "lowest_mixture_of_other_formulas": [{"formula": "PdS2", "space_group": "Pbca", "share_of_atoms": 0.5, "formation_energy_eV_per_atom": -0.343, "structure_is_from": "the Materials Project"}, {"formula": "SnS2", "space_group": "P-3m1", "share_of_atoms": 0.5, "formation_energy_eV_per_atom": -0.521, "structure_is_from": "the Materials Project"}], "energy_above_that_mixture_meV_per_atom": 54}, "notes_on_the_results": {"notes": ["With a gap as narrow as this crystal's, r²SCAN+rVV10 can put the wrong valley lowest, as it does in Ge.", "Through its 6 S, Pd shares edges with 2 Pd and 4 Sn. Through its 6 S, Sn shares edges with 4 Pd and 2 Sn.", "The strongest bonds, judged by their lengths, form layers, and the shortest contact between those is S–S at 3.58 Å.", "No moments survive from a start with parallel spins.", "The band gap is indirect, from a point near k = (0.17, 0.05, −0.05) to a point near k = (0.26, 0.26, 0.25). The least direct gap lies at a point near k = (0.31, 0.24, 0.26). Here k is in the reciprocal axes of the conventional cell.", "In r²SCAN+rVV10, a gap as narrow as this crystal's is often half the real one, or less."]}, "run_times": {"relaxation_and_ground_state": ["The learned potential PET-MAD, first guess at the structure, which DFT may not use (6 atoms): 14 s on 4 vCPUs (AMD EPYC).", "r²SCAN+rVV10 single point, 3 runs (6 atoms): from 5 s (96 k-points) to 11 s (384 k-points) on 4 vCPUs (AMD EPYC), summing to 25 s.", "r²SCAN+rVV10 relaxation, 2 runs (6 atoms): 10 s (128 k-points, 7 steps) and 11 s (300 k-points, 5 steps) on 16 vCPUs (AMD EPYC).", "r²SCAN+rVV10 single point with band energies (6 atoms, 180 k-points, bands at 266 k-points): 6 s on 16 vCPUs (AMD EPYC).", "r²SCAN+rVV10 single point with band energies, 2 runs (6 atoms, 180 k-points): 7 s (bands at 17 k-points) and 10 s (bands at 62 k-points) on 4 vCPUs (AMD EPYC).", "r²SCAN+rVV10+SOC single point with band energies (6 atoms, 96 k-points, bands at 13 k-points): 8 s on 16 vCPUs (Intel Xeon).", "Together these used 13 vCPU-minutes."]}}